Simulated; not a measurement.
{"formula": "LaCo2Si2", "space_group": "P4/nmm", "property": "orbital make-up of the electronic states", "method": {"name": "r²SCAN, with Löwdin's projections of the states", "program": "our DFT code", "known_error": "In our tests on 61 crystals, our DFT code and VASP agreed within 0.05 eV on a centre and 1 point on a share nine times in ten, but another choice of orbitals often changes a share by 10 to 60% of itself, and typically moves a centre by 0.1 eV, or by 0.3 for an early metal's d and 0.7 for a metal's p."}, "notes": ["Our DFT code projects the states on free atoms' orbitals, made orthogonal by Löwdin's method, and our own script averages over energy, so counts and shares are approximate.", "A shell's centre is the mean energy of the middle 80% of its filled states, over all its element's atoms, and its marks are the means around their 10% and 90% points. Its count includes its share of the bonds, so a formally empty shell has one too.", "Energies are from the Fermi level, and states are counted down to −12 eV, or −17 for La 5d and Si 3p. A shell may have gaps between its marks, so its centre is a mean and needn't be a level. Weight in a distant band can pull a mark far out, and the centre too.", "Densities of states are of both spins, and are converged to about 5%, except beside narrow peaks and in dips. Those at the Fermi level are averaged over about 0.1 eV, so beside a steep edge they take in its tail.", "The rest of the states lies in shells that aren't named, such as most elements' outer s, or in no orbital, as between the atoms. Most metals' empty p shells aren't projected on, so their neighbours' counts and shares take in part of that weight.", "The d shell of La is wide enough to take in part of the neighbours' states, so its weight in the filled states and at the Fermi level can be too high.", "The f shell of La is empty in the free atom, so its count is mixed in from other states, and its weight in the filled states and at the Fermi level depends much on the projection.", "The remaining notes are on the crystal's structure and ground state.", "r²SCAN puts the magnetic metals Cr, Fe and Co too low in energy beside many of their compounds, so one that has been made can seem unstable, most of all where that element is among its competing phases."], "caution": "The crystal's structure or ground state is in some doubt; see the notes after the results.", "values": {"filled_shells": {"La 5d": {"electrons_per_atom": 2.4, "centre_eV": -2.92, "lower_mark_eV": -8.1, "upper_mark_eV": -0.4}, "La 4f": {"electrons_per_atom": 0.2, "centre_eV": -1.76, "lower_mark_eV": -5.0, "upper_mark_eV": -0.3}, "Co 3d": {"electrons_per_atom": 8.0, "centre_eV": -1.76, "lower_mark_eV": -3.4, "upper_mark_eV": -0.7}, "Si 3p": {"electrons_per_atom": 2.9, "centre_eV": -3.34, "lower_mark_eV": -7.5, "upper_mark_eV": -0.9}}, "states_at_the_fermi_level_per_eV_per_atom": 0.68, "mean_states_per_eV_per_atom_in_ranges_from_the_fermi_level": {"−1.5 to 0 eV": 1.21, "−0.3 to 0 eV": 0.72, "0 to 0.3 eV": 0.68, "0 to 1.5 eV": 0.53}, "shares_at_the_fermi_level_percent": {"Co 3d": 50, "Si 3p": 20, "La 5d": 19, "La 4f": 3, "the rest": 9}, "states_at_the_fermi_level_per_eV_per_atom_of_its_element": {"La 5d": 0.64, "La 4f": 0.091, "Co 3d": 0.86, "Si 3p": 0.34}}, "structure": {"origin_choice": 2, "cell": {"a": 4.008, "c": 9.828}, "sites": [["La", "2c", 0.25, 0.25, 0.2547], ["Co", "2a", 0.75, 0.25, 0], ["Co", "2c", 0.25, 0.25, 0.626], ["Si", "2b", 0.75, 0.25, 0.5], ["Si", "2c", 0.25, 0.25, 0.8811]], "relaxed_in": "r²SCAN", "starting_structure": "a calculated one from the Alexandria database"}, "ground_state": {"method": "r²SCAN", "program": "our DFT code", "energy_above_hull_meV_per_atom": 94, "magnetic_order": "antiferromagnetic"}, "notes_on_the_results": {"notes": ["Within 1.5 eV of the Fermi level the density of states, per eV and atom and averaged over about 0.1 eV, is highest (2.28) at the lower end of that range. Within 1.5 eV of the Fermi level it is lowest (0.29) at +1.30 eV.", "The remaining notes are on the crystal's structure and ground state.", "The crystal lies 94 meV per atom above another structure of this formula, a measured one (COD 1521864) in space group I4/mmm.", "DFT often gives a metal weak moments that the real one lacks, so this one's may not be real.", "In its magnetic order, a distortion strains the crystal by up to 0.6%, which is averaged out in the structure that is given."]}, "run_times": {"this_property": ["Our DFT code, r²SCAN single point with density of states (40 atoms, 96 k-points, 588-point k-mesh for the density of states, spin-polarised): 6.7 min on 16 vCPUs (AMD EPYC)."]}}